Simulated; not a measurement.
{"formula": "La3PTe2", "space_group": "C2/c", "property": "optical response and colour of a metal", "method": {"name": "r²SCAN+rVV10", "program": "dft", "known_error": "In our tests on 21 metals, its reflectance near 633 nm missed the measured one by 4 percentage points in the median, but by 19 to 28 in copper, TiN and AuAl₂, and in an earlier test by 38 in VN."}, "notes": ["The spectrum is that of independent particles, without local fields or spin–orbit coupling. The free electrons' damping isn't calculated, but taken as 0.1 eV. The transitions between bands are smeared by 0.1 eV, and their lifetimes, which would smooth peaks and dips, are left out.", "A reflectance is a flat surface's at normal incidence, and the colour is that of its mirror reflection in daylight. They and ε are means over polarisations. The film is free-standing and has that mean ε, and the sunlight is AM1.5G. The sphere is far smaller than the wavelength, and a value for a range is a mean over photon energy. The dip is the lowest clear local minimum from 390 to 750 nm, and its place is only rough.", "r²SCAN+rVV10 misplaces the f levels of La, so the transitions from or to them are unreliable.", "The lowest plasmon is taken as the first energy at which ε₁ rises through zero with an ε₂ under 2, or under 5 if that zero is sharp. The strongest peak of energy loss can lie far higher."], "structure": {"cell": {"a": 7.841, "b": 13.371, "c": 7.67, "beta": 109.43}, "sites": [["La", "4c", 0.25, 0.25, 0], ["La", "8f", 0.2161, 0.0737, 0.4964], ["P", "4e", 0, 0.9125, 0.25], ["Te", "4e", 0, 0.2589, 0.25], ["Te", "4e", 0, 0.5813, 0.25]], "relaxed_in": "r²SCAN+rVV10", "starting_structure": "a calculated one from the Alexandria database"}, "values": {"unscreened_plasma_energy_of_free_electrons_eV": 3.49, "least_unscreened_plasma_energy_over_polarisations_eV": 3.0, "polarisation_of_plasmon_and_onset": "in the direction in which the crystal conducts best", "lowest_plasmon_eV": 1.53, "interband_onset_eV": null, "width_of_clear_window_above_plasmon_eV": 0.0, "reflectance_percent": {"450 nm": 25, "550 nm": 22, "633 nm": 15, "650 nm": 13}, "permittivity_at_633_nm": {"ε1": 4.3, "ε2": 1.9}, "dip_in_reflectance": {"wavelength_nm": 730, "reflectance_percent": 9}, "interband_ε2": {"0.5 eV": 30, "0.75 eV": 8.0, "1 eV": 3.3, "1.25 eV": 1.9, "1.5 eV": 1.5, "2 eV": 1.8, "3 eV": 4.9, "5 eV": 8.8}, "colour_CIELAB": {"L*": 53, "a*": -7, "b*": -8, "C*": 11}, "sunlight_absorbed_by_an_opaque_piece_percent": 60, "daylight_through_a_10_nm_film_percent": 70, "width_of_hyperbolic_range_eV": 0.0, "absorption_of_a_small_sphere_in_water_um2_per_um3": {"400 to 700 nm": 8.4, "700 to 1350 nm": 23}, "mean_interband_ε2_from_800_to_2500_nm": 6.6}, "ground_state": {"method": "r²SCAN+rVV10", "program": "dft", "energy_above_hull_meV_per_atom": 26, "magnetic_order": "none"}, "notes_on_the_results": {"notes": ["The free electrons' plasma energy is 3.49 eV (3.8 at 34° from c, 3.6 along b and 3.0 at 15° from a). The plasmon is given for light polarised in the direction in which the crystal conducts best. With the transitions between bands, the lowest plasmon lies at 1.53 eV, where that polarisation's ε₁ rises through zero and ε₂, with the free electrons' part, is 1.7.", "Up to 8 eV, the mean ε₂ of the transitions between bands has a local peak of 9.7 at 4.8 eV. For light polarised in the direction in which the crystal conducts best, the ε₂ of the transitions between bands is already over 1 at 0.3 eV, the lowest energy that is looked at, so no onset is given. It is over 1 at the plasmon, so no clear window, in which it would stay under 1, opens there.", "Between 0.5 and 5 eV, a small sphere of it in water absorbs with its most prominent peak at 1.34 eV, where its cross-section for each volume is 67 μm² per μm³ and ε is −3.5 + 1.9i for the polarisation that absorbs most. The sphere's plasmon needs ε₁ near −3.5 and a small ε₂.", "From 6.16 eV to 6.29 eV, ε₁ is negative for one polarisation and positive for another. But to count as hyperbolic it has to be larger in size than ε₂ in both, and no such range is 0.05 eV wide. Within that stretch it comes nearest at 6.21 eV, where ε is −0.44 + 9.2i at 12° from c and 0.43 + 8.6i at 31° from a.", "The remaining notes are on the crystal's structure and ground state.", "Another structure of this formula, one from Alexandria in space group C2/m, lies 26 meV per atom below the crystal."]}, "run_times": {"this_property": ["r²SCAN+rVV10 single point with independent-particle optics (12 atoms, 180 k-points, 245 bands, k·p interpolation between the k-points): 2.1 min on 16 vCPUs (AMD EPYC)."]}}